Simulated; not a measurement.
{"material": "Pm-3m NdCd(100) on I4/mmm Y₂BiO₂(001)", "family": "joints between two conductors", "design": {"substrate": "Y2BiO2", "film": "NdCd", "fit": 1}, "method": "One abrupt interface between two stoichiometric slabs in vacuum, at 0 K, with the film strained to the substrate. Indices are on the axes of each space group's standard setting. Each crystal was relaxed beforehand in r²SCAN+rVV10 in VASP. The learned potential PET-MAD ranked its faces and endings, and with D3 chose the arrangement, and but for magnetic metals and some other magnets set the film's thinning and inner displacements and each slab's far face, which DFT holds as they are. r²SCAN+rVV10 in our DFT code (PAW, 480 eV, dipole correction) relaxed up to 6 Å on each side of the interface, and the same atoms of each slab alone, for up to three pairs of endings. The values are those of the pair with the highest work of separation less the cost of its two cuts, which is the potential's less what the bare slabs gain in DFT.", "check_against_measurements": {"summary": "The works were compared with published values for 30 pairs. The 6 pairs of solid elements, whose values rest on estimated surface energies, were 0.27 J/m² off (root mean square), but the 24 of a metal on a carbide, nitride or boride, mostly measured as liquid drops and then raised by 28% (the median by which the solid metals' calculated surface energies exceed their liquids' measured surface tensions), were 1.3 J/m² too high on average, and their differences hardly beat predicting none (1.15 against 1.26 J/m²). The work functions of 41 faces, nearly all of elements, were 0.31 eV off, and 0.11 eV too low on average. Works between other compounds, and the distance, are unchecked. About a fifth of the library was added after this comparison: most of its magnets, ordered alloys and semimetals, every crystal of over 24 atoms, and those with Pr, Nd or a noble gas.", "properties": {"work of separation": {"bar": "missed, with an error in a change of 1.18 J/m², against a bar of 0.45 and 1.44 for predicting no change", "least_change_taken_as_resolved": "1.45 J/m²"}, "contact potential": {"bar": "missed, with an error in a change of 0.41 eV, against a bar of 0.30 and 0.82 for predicting no change", "least_change_taken_as_resolved": "0.45 eV"}}}, "warnings": ["The 4f electrons of Nd are held in the core, as for a trivalent atom, by pslibrary's PAW files with an added f projector that was set by agreement with VASP.", "Nothing tests how far the two crystals would react in time, or whether this interface could be grown. Other faces, endings or oxygen contents can give very different values."], "substrate": {"formula": "Y2BiO2", "space_group": "I4/mmm", "lattice_lengths_A": [3.855, 3.855, 13.401], "face": "(001)", "cells_in_the_ending": 1, "outer_planes_before_relaxing": "Bi, Y at 2.2 Å", "on_the_relaxed_bare_face": "each element's outermost atom lies at a depth of 0.0 Å for Bi, 2.5 Å for Y and 3.6 Å for O", "bare_work_function_eV": 5.27}, "film": {"formula": "NdCd", "space_group": "Pm-3m", "lattice_lengths_A": [3.823, 3.823, 3.823], "face": "(100)", "cells_in_the_ending": 1, "outer_planes_before_relaxing": "Nd, Cd at 1.9 Å", "on_the_relaxed_bare_face": "each element's outermost atom lies at a depth of 0.0 Å for Nd and 1.7 Å for Cd", "note": "The lattice lengths are the unstrained crystal's, and the bare levels the strained film's.", "bare_work_function_eV": 2.9}, "fit": "1 cell of NdCd(100) on 1 of Y₂BiO₂(001), with [001] along [010], in 14.9 Å² and 18 atoms; the film is strained by +0.9% and +0.9% in the plane and −1.7% along its normal", "values": {"work_of_separation_J_per_m2": 2.97, "shortest_distance_across_A": 3.26, "contact_potential_eV": -2.38}, "standard_errors": {}, "definitions": {"work_of_separation_J_per_m2": "The energy to part the interface into two relaxed slabs, with the film still strained.", "shortest_distance_across_A": "The shortest distance between an atom of the substrate and one of the film.", "contact_potential_eV": "The film's work function less the substrate's, on the bare faces that join."}, "search": ["the learned potential PET-MAD, with D3's dispersion, relaxed 32 placings of 4 pairs of endings, and has a work of separation of 3.05 J/m² for this one", "Y₂BiO₂ ends, before relaxing and in one cell of its face, in Bi, Y at 2.2 Å", "NdCd ends, before relaxing and in one cell of its face, in Nd, Cd at 1.9 Å", "the potential has no spin, and was given La in place of Nd"], "other_endings": ["in the same DFT with Y₂BiO₂ ending in Y, O₂ at 1.1 Å, Y at 2.2 Å and NdCd ending in Cd, Nd at 1.9 Å, which ranks 0.61 J/m² behind: contact potential +0.00 eV and work of separation 2.40 J/m², with a bare work function of 4.05 eV for Y₂BiO₂, a bare work function of 4.05 eV for NdCd and Cd–Y nearest across (its joined cell's furthest atom, of Nd, moved 0.10 Å)", "in the same DFT with NdCd ending in Cd, Nd at 1.9 Å, which ranks 0.79 J/m² behind: contact potential −1.22 eV and work of separation 2.20 J/m², with a bare work function of 4.05 eV for NdCd and Cd–Bi nearest across (its joined cell's furthest atom, of Y, moved 0.08 Å)"], "bonding": "shortest distance across 3.26 Å (Nd–Bi, the film's atom first); contacts within 1.17 times their covalent radii and 0.7 Å of both atoms' shortest: Nd–Bi 26.9 per nm² at 3.26 Å", "structure": {"cell_A": [[3.855, 0.0, 0.0], [0.0, 3.855, 0.0], [0.0, 0.0, 40.32]], "symbols": "Y O O Y Bi Y O O Y Bi Cd Nd Cd Nd Cd Nd Cd Nd", "substrate_atoms": 10, "positions_from_the_learned_potential_A": [[1.92, 1.93, 6.87], [1.93, 0.0, 7.84], [3.85, 1.93, 7.84], [3.85, 0.0, 9.07], [1.93, 1.93, 11.13], [3.85, 0.01, 13.29], [3.85, 1.94, 14.4], [1.92, 0.01, 14.4], [1.93, 1.94, 15.49], [3.85, 0.01, 17.66], [0.01, 0.01, 33.45], [1.94, 1.94, 31.57], [0.01, 0.02, 29.57], [1.93, 1.95, 27.57], [0.01, 0.02, 25.69], [1.93, 1.94, 23.68], [0.0, 0.02, 21.81], [1.92, 1.94, 19.67]], "relaxed_positions_A": [[1.92, 1.93, 6.87], [1.93, 0.0, 7.84], [3.85, 1.93, 7.84], [3.85, 0.0, 9.07], [1.93, 1.93, 11.13], [3.85, 0.0, 13.32], [3.85, 1.93, 14.43], [1.93, 0.0, 14.43], [1.93, 1.93, 15.52], [3.85, 0.01, 17.7], [0.0, 0.0, 33.07], [1.93, 1.93, 31.19], [0.0, 0.01, 29.19], [1.93, 1.94, 27.19], [-0.0, 0.01, 25.32], [1.93, 1.94, 23.41], [-0.0, 0.01, 21.6], [1.93, 1.94, 19.48]], "largest_force_eV_per_A": 0.019}, "run_times": ["structure search with the learned potential PET-MAD and D3 (18 atoms): 41 s on 16 vCPUs (AMD EPYC).", "r²SCAN+rVV10 relaxation of a slab in our DFT code, 4 runs (10 to 18 atoms): 41 to 67 s each on 16 vCPUs (Intel Xeon).", "r²SCAN+rVV10 single point of a slab in our DFT code, 4 runs (10 to 18 atoms): 17 to 57 s each on 16 vCPUs (Intel Xeon).", "r²SCAN+rVV10 relaxation of a slab in our DFT code, 2 runs (8 atoms): 72 to 108 s each on 16 vCPUs (Intel Xeon).", "r²SCAN+rVV10 single point of a slab in our DFT code, 3 runs (8 to 18 atoms): 29 to 143 s each on 16 vCPUs (Intel Xeon).", "r²SCAN+rVV10 relaxation of a slab in our DFT code (18 atoms): 132 s on 16 vCPUs (Intel Xeon)."]}